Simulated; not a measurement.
{"formula": "TlCo2SnCl8", "space_group": "R-3", "property": "magnetic ground state among collinear orders", "method": {"name": "r²SCAN+U+rVV10 (U = 2.3 eV on Co)", "program": "dft", "known_error": "On oxides and halides with a U in our tests, it told rightly whether a magnet has a net moment or is an antiferromagnet in 158 of 184, missed measured ordered moments by 0.3 μB on average, and gave an order to 10 of 11 that really have none. Its competing phases and elements may have used any of our builds. Put on one zero, their energies agreed within 0.13 meV per atom in nine of ten, but about one magnetic run in fifty ended in another state."}, "notes": ["The moments are spins alone, and a site's is that within a sphere whose radius is about 0.4 of its atom's shortest bond.", "A label such as Cl1 counts that element's sites, in the structure's order.", "The values with spin–orbit coupling rest on a further run, with no atom moved and the spins started along c. All the others leave it out.", "In our tests on five chlorides and bromides, the gap in r²SCAN with a U was up to 1.5 eV too narrow."], "caution": "Some of these results are doubtful; see the notes after them.", "values": {"magnetic_order": "antiferromagnetic", "kind_of_order_is_decided_in_this_method": true, "net_moment_μB_per_formula_unit": 0.0, "site_moments_μB": {"Co": [2.52, -2.52], "Sn": [0.23, -0.23], "Cl1": [0.06, -0.06], "Cl2": [0.03, -0.03]}, "with_spin_orbit": {"sizes_of_spin_moments_μB": {"Co": 2.52, "Sn": 0.23}}, "without_it_on_the_same_k_points": {"sizes_of_spin_moments_μB": {"Co": 2.52, "Sn": 0.23}}, "list_of_orders": [{"order": "the ground state's order (spins opposed in all of the Co–Co pairs at 5.74 Å and none at 5.80 Å)", "energy_meV_per_magnetic_atom": -1.4}, {"order": "parallel spins", "energy_meV_per_magnetic_atom": 0}, {"order": "spins opposed in 2/3 of the Co–Co pairs at 5.74 Å and 2/3 at 5.80 Å", "energy_meV_per_magnetic_atom": 18.0}, {"order": "spins opposed in 1/3 of the Co–Co pairs at 5.74 Å and 2/3 at 5.80 Å", "energy_meV_per_magnetic_atom": 18.0}]}, "structure": {"cell": {"a": 6.272, "c": 26.936}, "sites": [["Tl", "3a", 0, 0, 0], ["Co", "6c", 0, 0, 0.2507], ["Sn", "3b", 0, 0, 0.5], ["Cl", "6c", 0, 0, 0.3324], ["Cl", "18f", -0.019, 0.3291, 0.4435]], "relaxed_in": "r²SCAN+U+rVV10 (U = 2.3 eV on Co)", "starting_structure": "a calculated one from the Alexandria database"}, "ground_state": {"method": "r²SCAN+U+rVV10", "program": "dft", "energy_above_hull_meV_per_atom": 130}, "notes_on_the_results": {"notes": ["By their coarse meshes of k-points, the list's energies can be several meV off.", "Spins are opposed in all of the Co–Co pairs at 5.74 Å and in none at 5.80 Å. The spins form (001) layers 4.5 Å apart, two up and two down.", "This is the lowest state found from ten collinear starts. The list's distances and energies, per Co, are from rougher runs with fewer k-points, on the structure relaxed from parallel spins. With the full k-points, and relaxed only where that promised a gain, this state lies 1.4 meV per Co below parallel spins. Relaxing this order promised next to no gain, so its structure is the one to which the parallel start relaxed. The list leaves out further states, from +28 up.", "The electrons with a U may settle in several states, and this is the lowest that a search found in this cell. A run that starts from free atoms' orbitals, with high parallel spins, ends instead in a metal. That lies 2 meV per atom above the lowest state that a search of the orbitals finds, with both on a starting guess that a learned potential had relaxed and DFT hadn't."]}}